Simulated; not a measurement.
{"formula": "Mg2AuInS4", "space_group": "I-42m", "property": "large polarons", "method": {"name": "r²SCAN, by Fröhlich's model and Feynman's solution of it, from the band masses, the Born charges and the vibrations at Γ", "program": "dft", "known_error": "In our tests on six simple semiconductors and halides, the electrons' coupling lay within 20% of the value that follows from measurements in five (listed by Devreese, arXiv:cond-mat/0004497) and was half of it in CuCl (whose measured phonon we took from memory), and holes, edges of d or f bands and compounds of Pb, Bi or Po weren't tested."}, "notes": ["Spin–orbit coupling is left out. Where an edge is made of the levels of Au or In, other than s levels, it can change that carrier's mass severalfold, and the other values change with the mass.", "Masses are in electron masses, at the polar phonons' energy from each band edge, and α is the Fröhlich coupling. The model leaves out short-range forces, which can trap a carrier whatever its α.", "Here k is in the reciprocal vectors of the cell that is given.", "The remaining notes are on the crystal's structure and ground state.", "The gap in r²SCAN is typically 20 to 30% too narrow, by our tests.", "With spin–orbit coupling a gap in r²SCAN is usually too narrow, so it needn't be nearer the real one than the gap without."], "caution": "Some of these results are doubtful; see the notes after them.", "structure": {"cell": {"a": 5.773, "c": 11.212}, "sites": [["Mg", "4d", 0, 0.5, 0.25], ["Au", "2a", 0, 0, 0], ["In", "2b", 0, 0, 0.5], ["S", "8i", 0.2454, 0.2454, 0.3708]], "relaxed_in": "r²SCAN", "starting_structure": "a calculated one from the Alexandria database"}, "values": {"electron_frohlich_coupling": null, "electron_polaron_binding_meV": null, "electron_polaron_mass_m_e": null, "hole_frohlich_coupling": null, "hole_polaron_binding_meV": null, "hole_polaron_mass_m_e": null, "mean_longitudinal_polar_phonon_meV": null}, "ground_state": {"method": "r²SCAN", "program": "dft", "energy_above_hull_meV_per_atom": 90, "magnetic_order": "none"}, "notes_on_the_results": {"notes": ["A vibration at Γ is too near zero to tell whether the crystal would distort. It lies at 19i cm⁻¹, and its kinetic energy is 53% Au, 23% S and 15% Mg.", "ε∞ is 5.57. What follows is for the undistorted crystal, and leaves out any vibration that stays imaginary with the long wave's own field. By the others, 1/ε∞ − 1/ε₀, as a mean over directions, is 0.0623. The longitudinal polar modes that screen most lie between 24 and 48 meV. Of all this, only ε∞ counts as a value.", "Electrons, at Γ: the conductivity mass is 0.21, and α uses ⟨√m⟩² = 0.21. Summed over the polar modes, α is 0.52, and with a mean phonon of 41 meV the length √(ħ/2mω) is 21.1 Å. The polaron is bound by 21.6 meV, and its mass is 0.23. None of these numbers for the electrons counts as a value, since the crystal may distort.", "Holes, at Γ: the conductivity mass is 0.97, and α uses ⟨√m⟩² = 1.3, over 2 bands. Summed over the polar modes, α is 1.29, and with a mean phonon of 41 meV the length √(ħ/2mω) is 8.5 Å. The polaron is bound by 54.2 meV, and its mass is 1.2. By direction and band, the masses run from about 0.23 to 11 or more, so one mass stands for them only roughly. Another valley at a point near k = (0.53, 0.47, 0.01), 0.08 eV further from the gap, is left out. None of these numbers for the holes counts as a value, since the crystal may distort."]}, "run_times": {"this_property": ["r²SCAN DFPT Γ-point phonons, permittivity and Born charges with their ground state (8 atoms, 75 k-points, 7×7×7 k-mesh for the density and further k-points of its own for the field's response): 48 s on 16 vCPUs (Intel Xeon).", "r²SCAN DFPT Γ-point phonons with their ground state (8 atoms, 392 k-points): 88 s on 16 vCPUs (Intel Xeon).", "r²SCAN single point with band energies, 4 runs (8 atoms, 75 k-points): from 10 s (bands at 10 k-points) to 13 s (bands at 49 k-points) on 4 vCPUs (Intel Xeon), summing to 43 s.", "Together these used 39 vCPU-minutes."]}}